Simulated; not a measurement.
{"formula": "ScIrGa2", "space_group": "Cmcm", "property": "optical response and colour of a metal", "method": {"name": "r²SCAN", "program": "dft", "known_error": "In our tests on 21 metals, its reflectance near 633 nm missed the measured one by 4 percentage points in the median, but by 19 to 28 in copper, TiN and AuAl₂, and in an earlier test by 38 in VN."}, "notes": ["The spectrum is that of independent particles, without local fields or spin–orbit coupling. The free electrons' damping isn't calculated, but taken as 0.1 eV. The transitions between bands are smeared by 0.1 eV, and their lifetimes, which would smooth peaks and dips, are left out.", "A reflectance is a flat surface's at normal incidence, and the colour is that of its mirror reflection in daylight. They and ε are means over polarisations. The film is free-standing and has that mean ε, and the sunlight is AM1.5G. The sphere is far smaller than the wavelength, and a value for a range is a mean over photon energy.", "The lowest plasmon is taken as the first energy at which ε₁ rises through zero with an ε₂ under 2, or under 5 if that zero is sharp. The strongest peak of energy loss can lie far higher. Over 8 eV ε₁ often grazes zero, so the plasmon can be many eV wide, and another zero could have counted. Its energy hasn't been tested against measurement."], "values": {"unscreened_plasma_energy_of_free_electrons_eV": 4.85, "least_unscreened_plasma_energy_over_polarisations_eV": 4.44, "polarisation_of_plasmon_and_onset": "along a", "lowest_plasmon_eV": 16.29, "interband_onset_eV": null, "reflectance_percent": {"450 nm": 47, "550 nm": 50, "633 nm": 58, "650 nm": 59}, "permittivity_at_633_nm": {"ε1": -4.4, "ε2": 17}, "interband_ε2": {"0.5 eV": 44, "0.75 eV": 35, "1 eV": 29, "1.25 eV": 25, "1.5 eV": 17, "2 eV": 16, "3 eV": 13, "5 eV": 8.9}, "plasmonic_quality_−ε1/ε2_at_633_nm": 0.26, "colour_CIELAB": {"L*": 77, "a*": 6, "b*": 5, "C*": 8}, "sunlight_absorbed_by_an_opaque_piece_percent": 42, "daylight_through_a_10_nm_film_percent": 32, "width_of_hyperbolic_range_eV": 0.0, "absorption_of_a_small_sphere_in_water_um2_per_um3": {"400 to 700 nm": 17, "700 to 1350 nm": 5.7}, "mean_interband_ε2_from_800_to_2500_nm": 29}, "structure": {"cell": {"a": 4.201, "b": 9.621, "c": 6.615}, "sites": [["Sc", "4c", 0, 0.0826, 0.25], ["Ir", "4c", 0, 0.7969, 0.25], ["Ga", "8f", 0, 0.3667, 0.0506]], "relaxed_in": "r²SCAN", "starting_structure": "a calculated one from the Open Quantum Materials Database"}, "ground_state": {"method": "r²SCAN", "program": "dft", "energy_above_hull_meV_per_atom": 27, "magnetic_order": "none"}, "notes_on_the_results": {"notes": ["The free electrons' plasma energy is 4.85 eV (5.4 along a, 4.4 along b and 4.7 along c). The plasmon is given for light polarised along a, where the crystal conducts best. That polarisation's ε₁ first rises through zero at 2.53 eV, but with an ε₂ of 8.3 that is too damped to count as a plasmon. The lowest zero that is sharp, or has little loss, is the plasmon at 16.29 eV.", "For light polarised along a, the ε₂ of the transitions between bands is already over 1 at 0.3 eV, the lowest energy that is looked at, so no onset is given. A clear window, in which it stays under 1 just above the plasmon, is looked for only where the plasmon lies under 5 eV.", "At 633 nm, by axis, ε is −10 + 14i along a, 4.2 + 17i along b and −7.2 + 21i along c. Depending on the polarisation, it reflects 66% along a, 47% along b and 62% along c, a contrast of 19 points.", "The absorption of a small sphere of it in water has no strong, clear peak between 0.5 and 5 eV, but rises to 57 μm² per μm³ by 5 eV. The sphere's plasmon needs ε₁ near −3.5 and a small ε₂.", "From 2.74 eV to 4.90 eV, ε₁ is negative for one polarisation and positive for another, and that is the widest of several such stretches. But to count as hyperbolic it has to be larger in size than ε₂ in both, and no such range is 0.05 eV wide. Within that stretch it comes nearest at 3.52 eV, where ε is 3.9 + 8.9i along a, −1.9 + 12i along b and −2.7 + 12i along c."]}, "run_times": {"this_property": ["r²SCAN single point with independent-particle optics (8 atoms, 480 k-points, 61 empty bands, k·p interpolation between the k-points): 22 min on 4 vCPUs (AMD EPYC)."]}}